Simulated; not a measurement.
{"formula": "SrCaNF", "space_group": "R3m", "property": "point defect", "of": {"defect": "O on F's site"}, "method": {"name": "r²SCAN supercell at one k-point, searched from several starting structures in PBEsol, relaxed in VASP, given its energies by single points in our DFT code, corrected for its size, and set against HSE06's band edges", "program": "VASP 6.6.1 for the supercells' structures, with our DFT code for their energies, our DFT code for the band edges and the permittivity, and pydefect 0.10.1 for the correction", "known_error": "Twenty-four acceptors' levels were 0.26 eV from measured ones on average, and mostly too deep, and localised holes were up to 0.8 eV too deep; formation energies were 0.5 eV off for Schottky and Frenkel pairs, nearly all in halides, and a like calculation of neutral oxygen vacancies was 0.8 eV off. All those tests but the oxygen vacancies' had VASP's energies for the supercells, and not our DFT code's. The cells weren't relaxed again in our DFT code, which would usually change the energies only slightly. A capture's relaxation and emission peak are more sensitive to that."}, "notes": ["Charges from +1 to −1 were calculated, in a supercell of 48 atoms whose images lie 9.6 Å apart. There, at one mean-value k-point, away from Γ, VASP relaxed eight defect structures with PBEsol, and then, with r²SCAN, the best at each charge that the defect held. A relaxation stops, often at its first step in the second functional, once it is predicted to gain under 4 meV more in the first or 8 meV in the second, and that gain is counted. One that runs out of steps may have up to 50 meV left. The size correction (after Kumagai and Oba) uses a static permittivity of 12 to 22 by axis.", "The remaining notes are on the crystal's structure and ground state.", "The gap in r²SCAN is typically 20 to 30% too narrow, by our tests."], "caution": "Some of these results are doubtful; see the notes after them.", "values": {"host_band_gap_eV": 2.85, "stable_charges": [0, -1], "further_charges_may_be_stable": true, "transition_levels": [{"charges": "0/-1", "above_valence_band_eV": 0.65, "below_conduction_band_eV": 2.2, "kind": "hole localised at the defect"}], "formation_energy_with_fermi_level_at_valence_band_top_eV": {"0": 1.21, "-1": 1.86}, "formation_energy_with_fermi_level_in_mid_gap_eV": 0.44, "growth_for_these_energies": {"favours_the_defect": "most", "chemical_potentials_from_elements_at_0_K_eV": {"O": -5.54, "F": -6.23}, "in_equilibrium_with": ["the phases into which the crystal would decompose, in its place", "N₂ gas at 1000 K and 1 bar", "solid Ca₂NF from the Materials Project", "solid Ca₃N₂ from the Materials Project", "solid CaO from the Materials Project"]}, "unpaired_electrons": {"0": 1, "-1": 0}, "capture_of_a_carrier": {"charge_before": 0, "captures": "electron", "zero_phonon_line_eV": 2.2, "relaxation_energy_eV": 0.52, "mean_phonon_energy_meV": 42, "huang_rhys_factor": 12.3, "classical_barrier_to_nonradiative_capture_eV": 1.35, "emission_peak_if_radiative_eV": 1.68, "emission_width_at_300_K_eV": 0.43}}, "structure": {"cell": {"a": 3.644, "c": 17.791}, "sites": [["Sr", "3a", 0, 0, 0], ["Ca", "3a", 0, 0, 0.4805], ["N", "3a", 0, 0, 0.7462], ["F", "3a", 0, 0, 0.2378]], "relaxed_in": "r²SCAN", "starting_structure": "a calculated one from the Open Quantum Materials Database"}, "ground_state": {"method": "r²SCAN", "program": "our DFT code", "energy_above_hull_meV_per_atom": 21, "magnetic_order": "none"}, "notes_on_the_results": {"notes": ["Aligned by the mean electrostatic potential, HSE06's valence-band top lies 0.52 eV below r²SCAN's, and its conduction-band bottom 0.12 eV above r²SCAN's, whose gap is 2.21 eV with the supercell's settings. Unless it is said below, a deep level stays put while those edges move, so its depth changes by that edge's shift.", "The formation energies and levels are from single points in our DFT code with r²SCAN, at the same k-point, on the structures that VASP relaxed: the perfect cell's and the defect's at a charge of −1, and also as the trapped hole distorts it. The elements' energies are our DFT code's too, as the chemical potentials are. The structures, the spins, the orbitals that decide which states count and the relaxation that follows a capture are VASP's. So are r²SCAN's own gap and band edges above, and the energy by which the perfect crystal traps a carrier, which therefore compares only roughly with the energies here.", "At the level (0/−1) the hole is localised on a single N (one with 3 Ca and 3 Sr neighbours). Its energy is taken from the orbital that it empties, in the distorted cell with that orbital filled, since r²SCAN would spread it out, and moves with the valence-band top from r²SCAN to HSE06. It isn't known whether the defect can turn positive, since no starting structure put a second hole into the first one's distortion.", "At a charge of −1, it has 3 Ca at 2.51 Å and 3 Sr at 2.64 Å, where F had 3 Ca at 2.65 Å and 3 Sr at 2.70 Å. At a charge of 0 the defect has the localised hole. 47% of its orbital is on one N, with 25% in all on two more N nearby. The first N's 3 bonds to Ca, of 2.44 Å, lengthen by between 0.04 and 0.07 Å, and its 3 bonds to Sr, of 2.51 to 2.54 Å, lengthen by 0.05 Å.", "These energies put the crystal 21 meV per atom above its competing phases of other formulas, which is within the functional's error, so it is taken as level with them, which narrows the chemical potentials' range or fixes them.", "At a charge of 0 the defect can capture an electron from the conduction-band bottom, which frees 2.20 eV. The atoms then move, by 1.4 amu^½ Å in mass-weighted distance, and give 0.52 eV to phonons, so the emission peaks at 1.68 eV. Of that relaxation, 0.31 eV is the correction for the cell's size, mostly for the ions' polarisation beyond it. The motion and its forces are only those within the cell. By the forces that set off that motion, the phonons' mean energy is 42 meV, and so the Huang–Rhys factor is 12. That makes the band 0.35 eV wide at half its height in the cold, and 0.43 eV at 300 K. The two states' parabolas cross 1.4 eV up, which is the classical barrier to capture without light. Any error in HSE06's gap passes into these energies. Stiff modes rule the phonons' mean energy, so the Huang–Rhys factor is a lower bound. In our tests in GaN, this method's emission peaks were 0.15 to 0.9 eV too low.", "By this method a hole also traps itself in the perfect crystal, by 0.49 eV, so no more than the rest of its depth binds it to the defect.", "F₂, N₂ and O₂ are taken as no richer than at 1000 K and 1 bar, and all else is at 0 K. With the Fermi level less than 0.99 eV below the conduction-band bottom its energy is below zero, so it would form until it had pushed the Fermi level back.", "Only the nearest neighbours are listed, so longer bonds may be left out. HSE06 often makes so wide a gap too narrow, by a few tenths of an eV or, in the widest, by over 2 eV, so levels may lie further from one edge or both than is given, and one just inside the true gap may be missed. The edges' error also passes into the formation energies of charged states, and of those with a shallow or localised carrier."]}, "run_times": {"this_property": ["Our DFT code, r²SCAN single point (4 atoms, 196 k-points): 6 s on 4 vCPUs (Intel Xeon).", "Our DFT code, HSE06 single point with band energies (4 atoms, 196 k-points, bands at 2 k-points): 16 s on 16 vCPUs (AMD EPYC).", "Our DFT code, r²SCAN single point with band energies (4 atoms, 256 k-points, bands at 4 k-points): 6 s on 4 vCPUs (Intel Xeon).", "Our DFT code, r²SCAN DFPT Γ-point phonons, permittivity and Born charges with their ground state (4 atoms, 242 k-points, further k-points of its own for the field's response): 27 s on 4 vCPUs (Intel Xeon).", "pydefect, finite-size charge corrections, 12 runs: 1 to 3 s each on 4 vCPUs, summing to 17 s.", "Our DFT code, r²SCAN single point, 3 runs (48 atoms, 1 k-point): from 16 s (charged cell) to 95 s on 4 vCPUs (Intel Xeon), summing to 2.6 min.", "Our DFT code, r²SCAN single point with band energies (4 atoms, 256 k-points, bands at 22 k-points): 4 s on 4 vCPUs (Intel Xeon).", "Its runs, timed or not, include those on the perfect crystal, and any on an element, but not those behind its hull of competing phases."]}}